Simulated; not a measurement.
{"material": "amorphous SiO₂/largely crystalline HfO₂ with an oxide layer of 50% Ba and 50% Sr", "family": "dipole layers between amorphous silica and largely crystalline hafnia", "design": {"dopant": "Ba", "codopant": "Sr", "share": 50}, "added_cations_1e14_per_cm2": {"Ba": 3.63, "Sr": 3.63}, "method": "Learned potentials made this structure. NEP89 quenched the two films, and PET-MAD relaxed them, and then, with every mass set to 25 u, melted the middle of the stack at 5000 K, held it at 3200 K for 4.5 ps, cooled it to 1400 K in 9 ps and then to 100 K, and relaxed it. r²SCAN at 500 eV (PAW, Γ point, dipole correction) then relaxed it for up to 12 steps, towards 0.12 eV/Å. Atoms tagged 0 stayed where the potentials put them, and those tagged 2 moved as one body. The undoped stacks' and crystalline oxides' values were calculated beforehand in the DFT code, with the same PAW files. A threshold shift is the vacuum step of a blank, which is the same stack with a layer of HfO₂, less this stack's.", "check_against_measurements": "This method missed its check: for six elements, differences between mean shifts were 0.32 V off, where 0.25 was allowed and predicting no change gives 0.44. That supports a large change's direction, and not its size. The other quantities are unchecked. No measured shift was compared for Ba. Measured with Sr alone, in other stacks: the most negative of five caps of unknown dose (Kirsch et al., Applied Physics Letters, 2008), whose shifts were 0.25 to 0.6 V in size (Sivasubramani et al., VLSI Symposium 2007).", "limits": "There is no silicon channel, gate metal or fixed charge, and the layer was put at the interface by hand. The potentials have no explicit long-range electrostatics. PET-MAD's energies favour large dipoles more than r²SCAN's do, so it probably exaggerates differences between layers. The slab's free faces can set its gap. The melt's height is fixed by an assumed volume for each oxide, which the added thickness mostly repeats.", "note": "This is one small glass. Its step scatters from glass to glass by 0.6 to 1.2 V, depending on the layer, so only the mean of many is a prediction. A state's shares are as the DFT code divides it among the atoms, and another division would give other shares.", "zero_of_the_shifts": "The blank only adds HfO₂ to HfO₂, which should shift nothing, yet its vacuum step lies 0.26 ± 0.05 V from that of the stack with no layer, for an unknown cause. So the zero of these shifts is unsure by about that much, and those from the blank were mostly more negative than the measured ones.", "threshold_shift_of_all_cells_V": {"mean": -1.174, "standard_error": 0.09, "cells": 127, "mean_from_the_stack_with_no_layer": -0.912}, "r2SCAN": {"vacuum_step_hafnia_less_silica_eV": -0.85, "slab_gap_eV": 4.265, "highest_filled_state_shares": {"Si": 0.02, "O": 0.96, "Hf": 0.01, "Sr": 0.0, "Ba": 0.01}, "lowest_empty_state_shares": {"Si": 0.02, "O": 0.57, "Hf": 0.3, "Sr": 0.05, "Ba": 0.07}, "threshold_shift_V": -0.777, "largest_force_left_eV_per_angstrom": 0.047, "dopants": {"Ba": {"effective_coordination_number": 5.1, "oxygen_bond_angstrom": 2.69, "share_of_its_oxygens_on_Si": 0.42, "share_of_its_oxygens_on_Hf": 0.63}, "Sr": {"effective_coordination_number": 5.85, "oxygen_bond_angstrom": 2.558, "share_of_its_oxygens_on_Si": 0.45, "share_of_its_oxygens_on_Hf": 0.68}}, "Si_O_Si_bridges": 42, "oxygens_on_one_Si": 12, "O_O_bonds": 0}, "structure_from_the_learned_potentials": {"cell_angstrom": [10.5, 10.5, 30.0], "elements": "Si Si O O Si O O Si O Si Si Si O O O O Si Si O O O O Si O O O O O Si O Si O O O O O Si O Si O Si O O O O O O O O O Si O Si Si Si Si O Si O O O O O Si Si O O O O O O Si O O O O O O Hf O O O O O Hf O O Hf O Hf O O Hf O O O Hf Hf O Hf Hf O O Hf O O O O Hf Hf O Hf Hf Hf O O O O Hf O O O O O O O Hf O Hf Hf O O Hf O O O O Hf Hf Hf O Hf O O O Sr Sr O Ba Ba O Sr O O Ba Sr O O Ba O", "tags": "1001111011100101110100101010010110101001110001111110100011100001001110101122122121122222211111211212222112122221212111122211111121222121212111221111111111111111", "positions_angstrom": [[6.901, 6.185, 12.251], [10.06, 7.42, 6.587], [2.42, 7.739, 7.725], [3.813, 7.984, 9.992], [9.831, 2.753, 13.416], [0.602, 3.559, 9.645], [5.645, 6.056, 9.373], [6.4, 3.985, 7.133], [5.051, 10.44, 10.784], [3.775, 0.151, 11.859], [8.174, 0.446, 12.481], [7.18, 6.887, 6.281], [9.618, 8.591, 7.639], [3.842, 1.311, 13.015], [2.889, 2.609, 8.649], [0.918, 9.52, 10.24], [0.59, 4.206, 11.093], [7.073, 5.234, 9.614], [6.654, 5.325, 6.191], [0.221, 5.789, 11.077], [2.307, 5.9, 5.93], [6.117, 7.909, 5.55], [3.652, 4.429, 11.739], [0.992, 3.598, 7.124], [4.197, 3.901, 10.313], [8.722, 7.001, 5.721], [9.465, 8.169, 10.631], [6.251, 1.048, 8.697], [8.091, 9.01, 8.004], [8.444, 4.906, 16.872], [3.432, 8.661, 8.576], [2.551, 0.799, 10.888], [3.62, 9.262, 12.653], [0.709, 1.144, 8.571], [6.843, 4.83, 11.228], [4.889, 4.062, 7.703], [9.336, 6.626, 10.925], [2.571, 5.163, 8.404], [4.986, 8.916, 6.175], [0.37, 8.498, 12.783], [1.718, 0.242, 9.6], [9.62, 0.077, 11.835], [0.806, 8.001, 5.683], [0.138, 6.085, 7.348], [6.625, 2.439, 6.552], [6.004, 4.705, 16.009], [7.292, 0.988, 11.223], [8.512, 6.515, 12.345], [10.023, 3.362, 11.933], [8.461, 6.042, 9.72], [4.881, 6.924, 10.545], [2.778, 10.134, 8.568], [10.399, 9.216, 11.445], [1.266, 2.675, 8.458], [3.678, 4.028, 8.77], [6.469, 0.862, 7.072], [3.932, 6.032, 11.571], [7.029, 5.767, 16.668], [6.302, 5.915, 13.653], [7.447, 4.266, 8.332], [7.717, 10.283, 7.016], [4.834, 8.659, 7.781], [3.55, 8.438, 5.488], [6.485, 0.188, 10.051], [1.484, 5.181, 7.178], [7.299, 7.582, 7.766], [2.031, 4.132, 11.863], [7.474, 9.487, 9.474], [8.492, 1.802, 13.395], [5.354, 0.035, 6.148], [6.119, 7.419, 11.476], [2.321, 7.546, 6.11], [1.788, 4.216, 15.108], [8.686, 5.988, 19.293], [3.69, 4.362, 24.46], [6.135, 7.856, 24.508], [6.513, 0.873, 20.891], [6.455, 6.104, 22.696], [7.572, 0.856, 22.976], [2.673, 6.486, 18.598], [3.734, 6.101, 22.5], [0.475, 6.213, 16.836], [2.352, 7.79, 20.916], [8.989, 9.604, 22.499], [7.572, 4.355, 22.982], [8.943, 7.856, 24.457], [3.689, 0.857, 24.451], [2.323, 7.853, 22.978], [6.13, 0.852, 24.501], [2.656, 2.583, 14.122], [6.856, 9.57, 18.85], [0.18, 8.76, 16.101], [2.133, 9.535, 19.885], [2.3, 9.96, 17.802], [8.936, 0.858, 24.452], [2.394, 2.396, 18.523], [1.63, 7.863, 17.137], [10.237, 6.104, 24.085], [0.578, 8.519, 19.041], [2.324, 4.355, 22.982], [4.988, 9.602, 24.08], [6.454, 2.606, 22.694], [1.209, 9.605, 22.698], [6.76, 6.148, 20.098], [3.125, 1.842, 15.87], [6.134, 4.351, 24.512], [8.407, 0.179, 16.861], [8.982, 2.609, 22.5], [4.986, 6.103, 24.088], [2.32, 0.856, 22.98], [3.733, 2.612, 22.501], [8.88, 4.021, 18.758], [7.575, 7.854, 22.982], [6.07, 2.777, 20.323], [1.204, 6.104, 22.691], [7.578, 2.496, 18.865], [4.106, 10.074, 19.57], [5.07, 7.454, 20.294], [10.474, 4.532, 16.016], [8.941, 4.362, 24.458], [3.736, 9.602, 22.495], [1.203, 2.605, 22.69], [5.111, 2.067, 18.691], [5.039, 4.69, 20.103], [2.339, 4.479, 20.861], [7.455, 4.262, 20.777], [3.698, 0.97, 17.715], [3.09, 7.636, 15.839], [10.236, 9.603, 24.087], [3.582, 6.136, 20.31], [0.885, 7.852, 24.508], [0.879, 0.856, 24.509], [4.985, 2.604, 24.087], [10.36, 3.729, 20.028], [0.884, 4.352, 24.508], [1.759, 0.808, 20.796], [3.692, 7.855, 24.45], [5.821, 9.413, 20.517], [10.234, 2.605, 24.085], [6.891, 0.748, 17.859], [10.264, 3.218, 17.425], [1.534, 2.766, 20.224], [6.459, 9.603, 22.688], [8.982, 6.106, 22.499], [7.416, 7.928, 20.886], [6.522, 3.591, 14.001], [0.184, 6.407, 20.458], [4.112, 3.908, 13.188], [0.308, 0.772, 16.42], [2.355, 7.213, 13.438], [6.366, 6.117, 18.136], [9.04, 8.159, 14.389], [7.435, 7.206, 16.011], [0.689, 1.989, 13.906], [3.71, 4.702, 17.038], [8.786, 8.281, 17.933], [7.544, 9.821, 13.41], [5.344, 0.322, 16.676], [5.352, 8.915, 14.826], [9.371, 3.958, 14.389]]}, "structure_after_r2SCAN": {"cell_angstrom": [10.5, 10.5, 30.0], "elements": "Si Si O O Si O O Si O Si Si Si O O O O Si Si O O O O Si O O O O O Si O Si O O O O O Si O Si O Si O O O O O O O O O Si O Si Si Si Si O Si O O O O O Si Si O O O O O O Si O O O O O O Hf O O O O O Hf O O Hf O Hf O O Hf O O O Hf Hf O Hf Hf O O Hf O O O O Hf Hf O Hf Hf Hf O O O O Hf O O O O O O O Hf O Hf Hf O O Hf O O O O Hf Hf Hf O Hf O O O Sr Sr O Ba Ba O Sr O O Ba Sr O O Ba O", "tags": "1001111011100101110100101010010110101001110001111110100011100001001110101122122121122222211111211212222112122221212111122211111121222121212111221111111111111111", "positions_angstrom": [[6.91, 6.273, 12.262], [10.06, 7.42, 6.587], [2.42, 7.739, 7.725], [3.809, 7.962, 9.976], [9.998, 2.693, 13.447], [0.639, 3.583, 9.647], [5.7, 6.082, 9.366], [6.4, 3.985, 7.133], [5.067, 10.382, 10.729], [3.798, 0.104, 11.797], [8.212, 0.51, 12.386], [7.18, 6.887, 6.281], [9.618, 8.591, 7.639], [3.949, 1.283, 12.901], [2.889, 2.609, 8.649], [0.916, 9.477, 10.178], [0.687, 4.19, 11.116], [7.102, 5.229, 9.635], [6.654, 5.325, 6.191], [0.27, 5.765, 11.165], [2.307, 5.9, 5.93], [6.117, 7.909, 5.55], [3.771, 4.429, 11.721], [0.992, 3.598, 7.124], [4.27, 3.908, 10.278], [8.722, 7.001, 5.721], [9.481, 8.112, 10.61], [6.251, 1.048, 8.697], [8.091, 9.01, 8.004], [8.922, 4.98, 16.886], [3.432, 8.661, 8.576], [2.543, 0.763, 10.874], [3.626, 9.225, 12.599], [0.709, 1.144, 8.571], [6.832, 4.883, 11.265], [4.889, 4.062, 7.703], [9.371, 6.581, 10.977], [2.571, 5.163, 8.404], [4.986, 8.916, 6.175], [0.375, 8.567, 12.757], [1.704, 0.226, 9.587], [9.62, 0.096, 11.686], [0.806, 8.001, 5.683], [0.138, 6.085, 7.348], [6.625, 2.439, 6.552], [6.461, 4.772, 16.053], [7.285, 1.068, 11.17], [8.525, 6.514, 12.378], [10.181, 3.286, 11.956], [8.536, 5.952, 9.756], [4.919, 6.948, 10.529], [2.778, 10.134, 8.568], [10.39, 9.206, 11.386], [1.266, 2.675, 8.458], [3.678, 4.028, 8.77], [6.469, 0.862, 7.072], [4.002, 6.037, 11.562], [7.512, 5.835, 16.653], [6.245, 6.051, 13.648], [7.447, 4.266, 8.332], [7.717, 10.283, 7.016], [4.834, 8.659, 7.781], [3.55, 8.438, 5.488], [6.501, 0.19, 10.04], [1.484, 5.181, 7.178], [7.299, 7.582, 7.766], [2.154, 4.123, 11.833], [7.503, 9.496, 9.475], [8.615, 1.802, 13.354], [5.354, 0.035, 6.148], [6.155, 7.491, 11.439], [2.321, 7.546, 6.11], [2.033, 4.243, 14.905], [9.342, 5.976, 19.272], [4.411, 4.366, 24.332], [6.856, 7.861, 24.38], [7.148, 0.875, 20.809], [7.176, 6.109, 22.568], [8.293, 0.861, 22.848], [3.33, 6.519, 18.499], [4.455, 6.106, 22.372], [1.061, 6.101, 16.922], [3.037, 7.775, 20.797], [9.71, 9.608, 22.371], [8.293, 4.36, 22.854], [9.664, 7.861, 24.329], [4.41, 0.862, 24.323], [3.044, 7.858, 22.85], [6.851, 0.856, 24.373], [2.856, 2.54, 14.044], [7.454, 9.662, 18.702], [0.678, 8.697, 16.073], [2.78, 9.512, 19.793], [2.9, 9.924, 17.693], [9.658, 0.863, 24.324], [2.963, 2.428, 18.392], [2.128, 7.832, 17.091], [10.958, 6.108, 23.957], [1.177, 8.517, 18.982], [3.044, 4.36, 22.854], [5.709, 9.607, 23.951], [7.175, 2.611, 22.566], [1.93, 9.609, 22.57], [7.435, 6.154, 20.081], [3.473, 1.849, 15.76], [6.855, 4.356, 24.383], [8.879, 0.105, 16.515], [9.703, 2.614, 22.372], [5.707, 6.107, 23.959], [3.041, 0.861, 22.852], [4.454, 2.617, 22.373], [9.448, 4.006, 18.725], [8.296, 7.858, 22.853], [6.71, 2.743, 20.176], [1.925, 6.108, 22.562], [8.166, 2.44, 18.682], [4.73, 10.028, 19.434], [5.744, 7.473, 20.278], [10.805, 4.575, 15.939], [9.662, 4.366, 24.329], [4.457, 9.606, 22.367], [1.924, 2.609, 22.562], [5.693, 1.996, 18.597], [5.733, 4.684, 20.042], [3.0, 4.502, 20.725], [8.154, 4.196, 20.618], [4.247, 0.977, 17.593], [3.478, 7.48, 15.698], [10.957, 9.608, 23.959], [4.293, 6.134, 20.174], [1.606, 7.857, 24.379], [1.6, 0.861, 24.381], [5.706, 2.609, 23.958], [11.021, 3.678, 19.868], [1.605, 4.357, 24.38], [2.459, 0.809, 20.671], [4.414, 7.86, 24.322], [6.464, 9.438, 20.404], [10.955, 2.61, 23.956], [7.431, 0.752, 17.596], [10.717, 3.194, 17.27], [2.203, 2.77, 20.133], [7.18, 9.608, 22.56], [9.704, 6.111, 22.371], [8.113, 7.98, 20.732], [6.78, 3.714, 13.96], [0.936, 6.32, 20.294], [4.298, 3.866, 13.126], [0.847, 0.767, 16.53], [2.333, 7.215, 13.404], [7.004, 6.3, 18.144], [9.264, 8.71, 14.586], [7.909, 7.221, 15.904], [0.852, 1.914, 13.938], [3.987, 4.82, 16.715], [9.29, 8.19, 18.002], [7.565, 9.88, 13.288], [5.822, 0.351, 16.486], [5.547, 8.755, 14.636], [9.572, 3.917, 14.404]]}, "run_times": ["melt and quench of 2 cells with the learned potential PET-MAD, 64 runs (160 atoms): 2,020 to 5,320 s each on 4 vCPUs (AMD EPYC, Intel Xeon).", "r²SCAN relaxation, 127 runs (160 atoms): 115 to 1,219 s each on 16 vCPUs (AMD EPYC, Intel Xeon).", "HSE06 single point, 4 runs (160 atoms): 393 to 486 s each on 16 vCPUs (AMD EPYC)."]}